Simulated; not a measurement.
{"defect": "interstitial H", "place": "1.9 Å into the amorphous SiO₂ from interface 1, orthorhombic HfO₂(100) under amorphous SiO₂", "stack": "orthorhombic HfO₂(100) on amorphous SiO₂", "series": ["interstitial H in a stack of orthorhombic HfO₂(100) on amorphous SiO₂, by its depth at interface 1, orthorhombic HfO₂(100) under amorphous SiO₂"], "model": "The clean cell has 261 atoms and is 11.3 × 11.3 Å in the plane. It repeats 13 Å of orthorhombic HfO₂ and 13 Å of amorphous SiO₂, with no vacuum. The periodic stack has 13 Å of orthorhombic HfO₂(100), at its own lattice, and 13 Å of amorphous SiO₂, with two abrupt interfaces and no hydrogen. The crystal's longest axis is normal to the interfaces, so it is polarised along them, and not across them. The glass was melted and quenched between the crystal's faces, with springs to keep the crystal whole, on the learned potential NEP89, and then annealed on the learned potential PET-MAD, while a restraint kept the layers from polarising along the normal. This one was chosen from 8 that r²SCAN relaxed, by their energies, gaps, built-in fields and odd coordinations. r²SCAN aged it by keeping whichever of 210 local disturbances lowered it, and relaxed its atoms and its period. It is one model of many possible local structures.", "method": "Plane-wave PAW DFT in our DFT code, with waves that fade out about a cutoff of 510 eV and end at 561, the one k-point (¼, ¼, ¼) and 0.01 eV of Gaussian smearing. The meta-GGA r²SCAN and the screened hybrid HSE06 each relaxed all the atoms, at a fixed lattice. The learned potential PET-MAD, which knows no charge, relaxed 74 starts near this site and proposed 26 forms. Rough neutral single points, and then the relaxed states' orbitals, suggested which charges could be stable with the Fermi level between about -0.5 and 6.9 eV on HSE06's scale below. No charge past ±4 was tried, nor past ±2 in a cell that differs from the clean one only by an O atom or an added H. r²SCAN relaxed the likeliest forms, and some that were built by rule, with the charge +1, 0 or −1. In each charge that it held, it also relaxed any new form among the lowest two that another learned potential found from those forms and 32 or more distortions. That search had two rounds, whose starts and forms are counted together, repeats included. The second had more and other distortions, and handed up to twice as many forms to r²SCAN. HSE06 relaxed the lowest of them and further starts, with the charge +1, 0 or −1. Each charge's lowest state was then solved again, in every functional, with a free spin and a search for lower electronic states. A charge counts only if it stays at the defect. Its periodic images are removed by this study's own solution of Komsa and Pasquarello's model, with a Gaussian charge and a fitted dipole between layers of calculated permittivity, lined up at the far atoms. As a check, HSE06 relaxed each state again in a cell of twice the area, without that search. A layer's band edges are calculated apart, in the same functional on a k-mesh, and lined up by the potential at its inner atoms. They are the bulk material's, and lack a thin layer's confinement, though a monolayer's are those of the lone sheet. A crystal's have r²SCAN's shift from spin–orbit coupling, which nothing else has, and a glass's lie in the tails of its bands. No energy has vibrations or temperature.", "known_errors": "Against 10 measured levels of dangling bonds at Si and SiC under SiO₂, HSE06 was 0.58 eV off on average (28% of the gap). That failed our check, as it did no better between like cases than predicting no change. On Si its +1/0 levels were on average 0.31 eV too low (28%), and its 0/−1 levels 0.13 eV too high (12%). On SiC those of a C adatom over a second-layer C, which may not be the measured centre, were 2.01 eV too high (62%). Against 46 measured levels of main-group defects in bulk crystals, placed in the middle of such stacks' channels, HSE06 gave a value for 43, and was 0.13 eV off on average (7% of the gap). That missed our marks, but beat predicting no change between like cases. Against 24 measured levels of transition metals placed likewise, HSE06 was 0.18 eV off on average (13% of the gap). That passed our check. Against 9 measured levels in insulators, which are less surely assigned, HSE06 gave a value for 7, and was 0.54 eV off on average (8% of the insulator's calculated gap), mostly too low. That missed our marks, but beat predicting no change between like cases. Against 36 measured valence offsets at insulators, HSE06 was 0.73 eV off on average (36% of their size), mostly too low. That missed our marks, but beat predicting no change between like cases. HSE06's isotropic hyperfine couplings were a median of 22% from 9 measured ones. That missed our marks, but beat predicting no change between like cases. This stack's HSE06 barrier for holes from orthorhombic HfO₂ into amorphous SiO₂, as a mean over its interfaces, is 0.52 eV (52%) under the median of 2 laboratories' measurements. A 4×4 k-mesh moved r²SCAN's formation energies of seven defects by up to 0.03 eV (about 1%) in a stack on Si that is 12 Å wide, and a Si vacancy's by 0.18 eV (about 5%) in one of 11 Å. The search for forms had one round unless the method says two, and it can miss a lower one, above all in a glass. After one round, a harder search put some charge over 0.1 eV lower in r²SCAN in 18 of 70 random defects, by 0.55 eV on average (19% of those formation energies) and up to 1.3. After two, a third round did so in 8 of 50 others, by 0.47 eV on average (23% of those formation energies) and up to 1.0. A state with fewer than two unpaired electrons had our DFT code's light search for lower electronic states, and its standard one lowered none of 180 such states. In 139 defects, VASP's r²SCAN levels on the same structures differed by 0.02 eV on average (0.8% of the first layer's HSE06 gap).", "notes": ["In HSE06's charge 0 the H is no atom or hydride, but still a proton on an anion, and each electron beyond charge +1 lies on the stack's own atoms beside it.", "The defect may have further levels in its own layer's wider gap, since a charge whose orbital lies in the bands of orthorhombic HfO₂ can't be kept on it here.", "In charge −1 it lies 0.7 Å into the amorphous SiO₂ from interface 1, orthorhombic HfO₂(100) under amorphous SiO₂."], "conventions": "Edges, levels and orbitals count from each functional's own valence edge of orthorhombic HfO₂, where that layer comes nearest to the defect. A formation energy has the Fermi level there, and exchanges atoms with H₂ molecules. Atoms keep their numbers in the clean stack. The near atoms' places count from the defect's centre, with z across the layers. Each is at its periodic image nearest that, so a bond may cross the cell's edge. An IAO charge is an atom's charge in our DFT code's intrinsic atomic orbitals. A distortion includes any shift of whole layers against each other, which so small a cell can exaggerate.", "band_edges_eV": {"HSE06": {"orthorhombic HfO₂": {"valence": 0.0, "conduction": 6.03}, "amorphous SiO₂": {"valence": -0.53, "conduction": 6.94}}, "HISS": {"orthorhombic HfO₂": {"valence": 0.0, "conduction": 6.91}, "amorphous SiO₂": {"valence": -0.57, "conduction": 7.97}}, "TASK": {"orthorhombic HfO₂": {"valence": 0.0, "conduction": 5.81}, "amorphous SiO₂": {"valence": -0.52, "conduction": 7.97}}, "r²SCAN": {"orthorhombic HfO₂": {"valence": 0.0, "conduction": 4.89}, "amorphous SiO₂": {"valence": -0.46, "conduction": 5.9}}, "G₀W₀ from HSE06, in the bulk crystal, on HSE06's scale, with no like correction to the defect's levels": {"known_error": "G₀W₀'s edges aren't shown to be better than the hybrids'. It has no vertex terms or vibrations, its gap of Si is 1.41 eV, or 26% over the 1.12 measured at room temperature, and a start from r²SCAN made seven crystals' gaps 6 to 15% narrower.", "orthorhombic HfO₂": {"valence": -0.82, "conduction": 6.08}}}, "lowest held charges as the Fermi level rises through the gap of orthorhombic HfO₂": {"HSE06": ["+1", "−1"], "HISS": ["+1", "−1"], "TASK": ["+1", "−1"], "r²SCAN": ["+1", "−1"]}, "charge_transition_levels": [{"charges": "+1/0", "eV": {"HSE06": 5.72, "HISS": 6.46, "TASK": 5.3, "r²SCAN": 4.89}, "against orthorhombic HfO₂": {"in the gap": ["HSE06", "HISS", "TASK"], "over the conduction edge": ["r²SCAN"]}, "in_HSE06": {"both_charges_can_be_the_lowest": false, "mass_weighted_distortion_angstrom_root_u": 9.4, "note": "The two charges differ in their bonds, so the distortion and any relaxation energy include that rebonding, which may have a barrier.", "from the edges of orthorhombic HfO₂, eV": {"over_valence": 5.72, "under_conduction": 0.31}, "from the edges of amorphous SiO₂, eV": {"over_valence": 6.25, "under_conduction": 1.22}, "at the fixed atoms of charge 0": {"vertical_level_eV": 3.08, "relaxation_energy_eV": 2.63}, "eV in a cell of twice the area": 5.74}}, {"charges": "+1/−1", "eV": {"HSE06": 4.13, "HISS": 4.82, "TASK": 3.51, "r²SCAN": 3.26}, "against orthorhombic HfO₂": {"in the gap": ["HSE06", "HISS", "TASK", "r²SCAN"]}, "in_HSE06": {"both_charges_can_be_the_lowest": true, "mass_weighted_distortion_angstrom_root_u": 9.4, "note": "The two charges differ in their bonds, so the distortion and any relaxation energy include that rebonding, which may have a barrier.", "from the edges of orthorhombic HfO₂, eV": {"over_valence": 4.13, "under_conduction": 1.9}, "from the edges of amorphous SiO₂, eV": {"over_valence": 4.66, "under_conduction": 2.81}, "eV in a cell of twice the area": 4.13}}, {"charges": "0/−1", "eV": {"HSE06": 2.55, "HISS": 3.19, "TASK": 1.71, "r²SCAN": 1.63}, "against orthorhombic HfO₂": {"in the gap": ["HSE06", "HISS", "TASK", "r²SCAN"]}, "in_HSE06": {"both_charges_can_be_the_lowest": false, "mass_weighted_distortion_angstrom_root_u": 9.7, "note": "The two charges differ in their bonds, so the distortion and any relaxation energy include that rebonding, which may have a barrier.", "from the edges of orthorhombic HfO₂, eV": {"over_valence": 2.55, "under_conduction": 3.48}, "from the edges of amorphous SiO₂, eV": {"over_valence": 3.08, "under_conduction": 4.39}, "at the fixed atoms of charge 0": {"vertical_level_eV": 6.04, "relaxation_energy_eV": 3.49}, "eV in a cell of twice the area": 2.53}}], "U = E(q+1) + E(q−1) − 2E(q), in eV, by q": {"0": {"HSE06": -3.17, "HISS": -3.26, "TASK": -3.6, "r²SCAN": -3.26}}, "charge_states": [{"charge": "+1", "formation_energy_eV": {"HSE06": -3.97, "HISS": -4.68, "r²SCAN": -3.12}, "in_HSE06": {"net_spin_moment_mu_B": 0, "atoms": [{"atom": "H262", "bonds_angstrom": {"O135": 0.964}, "iao_charge": 0.42}], "new_bonds_angstrom": {"O135–H262": 0.96}, "largest_move_of_a_host_atom_angstrom": {"within 5 Å": 0.17, "beyond": 0.06}, "included_correction_for_periodic_images_eV": 0.08, "near_atoms_angstrom": {"O241": [1.03, 0.38, -1.59], "O240": [-1.43, -0.23, 1.72], "O145": [-1.9, 0.05, -1.23], "Si165": [1.37, 1.72, -0.66], "O239": [0.03, 2.56, -0.19], "O211": [1.0, -0.3, 2.49], "O197": [-0.37, -2.14, -1.68], "Hf48": [-0.54, -0.37, -2.71], "O213": [2.26, 1.56, 0.67], "Si172": [-0.45, 0.2, 2.93], "Si166": [-2.37, -1.56, 1.56], "O193": [-1.71, -2.71, 0.59], "Si154": [-3.27, 0.12, -0.43], "Si175": [-1.68, -2.88, -1.03], "O190": [2.34, 2.38, -1.81], "O141": [-3.6, -1.03, 0.65], "H262": [4.93, 3.16, -0.67], "O135": [5.62, 2.53, -0.91]}}, "change of HSE06's formation energy in a cell of twice the area, eV": -0.01, "higher_forms_without_the_electronic_search": {"r²SCAN": [{"eV_higher": 0.12, "net_spin_moment_mu_B": 0, "new_bonds_angstrom": {"O243–H262": 0.97}}, {"eV_higher": 0.68, "net_spin_moment_mu_B": 0, "new_bonds_angstrom": {"O197–H262": 0.97}}, {"eV_higher": 1.05, "net_spin_moment_mu_B": 0, "new_bonds_angstrom": {"O241–H262": 0.97}, "broken_bonds_angstrom": {"Hf41–O241": 2.88}}, {"eV_higher": 1.56, "net_spin_moment_mu_B": 0, "new_bonds_angstrom": {"O213–H262": 0.99}}]}}, {"charge": "0", "formation_energy_eV": {"HSE06": 1.75, "HISS": 1.78, "r²SCAN": 1.77}, "in_HSE06": {"net_spin_moment_mu_B": 1, "atoms": [{"atom": "H262", "bonds_angstrom": {"O241": 0.97}, "iao_charge": 0.41}, {"atom": "Hf48", "bonds_angstrom": {"O197": 2.066, "O128": 2.07, "O145": 2.11, "O118": 2.201, "O107": 2.281, "O241": 2.454}, "iao_charge": 1.41, "iao_charge_in_the_clean_stack": 1.65}, {"atom": "Hf41", "bonds_angstrom": {"O121": 2.07, "O120": 2.1, "O214": 2.1, "O92": 2.111, "O190": 2.127, "O107": 2.147}, "iao_charge": 1.44, "iao_charge_in_the_clean_stack": 1.56}, {"atom": "O241", "bonds_angstrom": {"H262": 0.97, "Si165": 1.659, "Hf48": 2.454}, "bond_angles_degrees": [102.3, 115.0, 124.0], "iao_charge": -0.79, "iao_charge_in_the_clean_stack": -0.83}], "new_bonds_angstrom": {"O241–H262": 0.97}, "broken_bonds_angstrom": {"Hf41–O241": 3.32}, "largest_move_of_a_host_atom_angstrom": {"within 5 Å": 1.0, "beyond": 0.32}, "hirshfeld_spins": {"Hf48": 0.46, "Hf41": 0.27}, "hyperfine_couplings_MHz": [{"atom": "Hf48", "isotope": "Hf-177", "isotropic": 377.8, "principal_values": [362.1, 380.4, 391.0]}, {"atom": "Hf41", "isotope": "Hf-177", "isotropic": 139.2, "principal_values": [124.8, 131.3, 161.3]}, {"atom": "O241", "isotope": "O-17", "isotropic": -63.6, "principal_values": [-68.3, -61.4, -61.0]}, {"atom": "O107", "isotope": "O-17", "isotropic": -24.6, "principal_values": [-35.8, -19.1, -19.0]}], "localised_orbitals": [{"eV": 3.56, "spin": "up", "filling": 1.0, "share_on_the_near_atoms": 0.55, "largest_shares": {"Hf48": 0.39, "Hf41": 0.21, "O107": 0.09, "O241": 0.07}}, {"eV": 5.83, "spin": "down", "filling": 0.0, "share_on_the_near_atoms": 0.44, "largest_shares": {"Hf48": 0.31, "Hf41": 0.22, "O107": 0.07, "O241": 0.06}}], "included_correction_for_periodic_images_eV": 0.0, "near_atoms_angstrom": {"H262": [0.0, 0.0, 0.0], "O241": [0.62, 0.33, -0.67], "O240": [-1.31, -0.22, 1.7], "Si165": [1.24, 1.84, -0.38], "O145": [-1.92, 0.02, -1.26], "O197": [-0.35, -2.1, -1.73], "O211": [1.09, -0.27, 2.51], "O239": [-0.05, 2.81, -0.03], "Hf48": [-0.49, -0.32, -2.76], "Si172": [-0.37, 0.22, 2.96], "O213": [2.22, 1.84, 0.88], "Si166": [-2.31, -1.53, 1.54], "O193": [-1.65, -2.67, 0.56], "Si154": [-3.29, 0.12, -0.46], "O190": [2.08, 2.13, -1.74], "Si175": [-1.66, -2.84, -1.07], "O141": [-3.56, -1.02, 0.67], "Hf41": [2.53, 0.8, -3.34], "O128": [-1.79, 0.91, -3.79], "O107": [0.82, 0.26, -4.53], "O118": [-0.29, -1.96, -4.22], "O121": [2.65, -1.23, -3.69], "O214": [4.35, 0.57, -2.33], "O120": [1.91, 2.52, -4.38], "O92": [3.8, 0.91, -5.02]}}, "change of HSE06's formation energy in a cell of twice the area, eV": 0.01, "higher_forms_without_the_electronic_search": {"r²SCAN": [{"eV_higher": 0.4, "net_spin_moment_mu_B": 1, "new_bonds_angstrom": {"Hf46–H262": 2.31}}]}}, {"charge": "−1", "formation_energy_eV": {"HSE06": 4.3, "HISS": 4.97, "r²SCAN": 3.4}, "in_HSE06": {"net_spin_moment_mu_B": 0, "atoms": [{"atom": "H262", "bonds_angstrom": {"Si169": 1.48}, "iao_charge": -0.16}, {"atom": "Si169", "bonds_angstrom": {"H262": 1.48, "O254": 1.591, "O233": 1.618, "O214": 1.622}, "bond_angles_degrees": [104.4, 107.1, 107.3, 107.6, 111.6, 118.0], "iao_charge": 1.5, "iao_charge_in_the_clean_stack": 1.78}, {"atom": "O242", "bonds_angstrom": {"Si154": 1.645, "Hf44": 2.155, "Hf50": 2.277}, "bond_angles_degrees": [108.2, 121.0, 125.7], "iao_charge": -0.87, "iao_charge_in_the_clean_stack": -0.87}], "new_bonds_angstrom": {"Si169–H262": 1.48}, "broken_bonds_angstrom": {"Si169–O242": 2.73}, "largest_move_of_a_host_atom_angstrom": {"within 5 Å": 0.8, "beyond": 0.23}, "included_correction_for_periodic_images_eV": 0.05, "near_atoms_angstrom": {"O241": [1.0, 0.41, -1.61], "O145": [-1.81, 0.0, -1.19], "O240": [-1.37, -0.24, 1.71], "Si165": [1.35, 1.75, -0.68], "O239": [0.03, 2.6, -0.19], "O211": [1.07, -0.33, 2.49], "O197": [-0.35, -2.16, -1.73], "Hf48": [-0.57, -0.36, -2.71], "O213": [2.26, 1.58, 0.65], "Si172": [-0.39, 0.17, 2.92], "Si166": [-2.33, -1.54, 1.49], "O193": [-1.64, -2.71, 0.57], "Si154": [-3.29, 0.08, -0.57], "H262": [2.95, -1.23, -1.14], "Si175": [-1.65, -2.89, -1.05], "O141": [-3.55, -1.06, 0.57], "O190": [2.3, 2.4, -1.85], "Si169": [4.34, -0.77, -1.33], "O242": [-4.33, -0.09, -1.83], "O214": [4.29, 0.55, -2.28], "O254": [4.99, -0.63, 0.11], "Hf44": [-4.36, -1.75, -3.21], "O233": [5.04, -1.95, -2.19], "Hf50": [-5.24, 1.72, -2.86]}}, "change of HSE06's formation energy in a cell of twice the area, eV": -0.01, "higher_forms_without_the_electronic_search": {"r²SCAN": [{"eV_higher": 0.35, "net_spin_moment_mu_B": 0, "new_bonds_angstrom": {"Si165–H262": 1.45}, "broken_bonds_angstrom": {"Si165–O241": 2.75}}, {"eV_higher": 1.09, "net_spin_moment_mu_B": 0, "new_bonds_angstrom": {"Hf46–O254": 2.3, "Si162–Si169": 2.34, "O254–H262": 0.96}, "broken_bonds_angstrom": {"Si162–O254": 2.88, "Si169–O242": 2.48}}, {"eV_higher": 1.9, "net_spin_moment_mu_B": 0, "new_bonds_angstrom": {"Si181–H262": 1.48}}, {"eV_higher": 2.51, "net_spin_moment_mu_B": 0, "new_bonds_angstrom": {"Si162–H262": 1.83, "Si185–H262": 1.64}}, {"eV_higher": 2.77, "net_spin_moment_mu_B": 0, "new_bonds_angstrom": {"O241–H262": 0.98}, "broken_bonds_angstrom": {"Hf41–O241": 3.33}}]}}], "agreement_of_the_functionals": {"formation_energies_of_one_sign": "3 of 3"}, "run_times": ["r²SCAN relaxation in our DFT code, 26 runs (261 to 262 atoms): 95 to 2,109 s each on 16 vCPUs (AMD EPYC, Intel Xeon, Intel Xeon 6975P-C, Intel Xeon Platinum 8259CL).", "search of the defect's forms with the learned potential PET-MAD, 2 runs (262 atoms): 428 to 508 s each on 16 vCPUs (Intel Xeon).", "r²SCAN single point with a search for lower states in our DFT code (261 atoms): 261 s on 16 vCPUs (AMD EPYC).", "r²SCAN rough single points on the proposed forms in our DFT code, 5 runs (262 atoms): 65 to 583 s each on 16 vCPUs (AMD EPYC, Intel Xeon).", "relaxations with a learned potential, and not DFT, 6 runs (262 atoms): 8 to 13 s each on one shared H100.", "r²SCAN single point with a search for lower states in our DFT code, 4 runs (262 atoms): 214 to 386 s each on 32 vCPUs (AMD EPYC, AMD EPYC 9755).", "HSE06 relaxation in our DFT code, 4 runs (261 to 262 atoms): 455 to 1,045 s each on 32 vCPUs (AMD EPYC, Intel Xeon).", "HSE06 single point with a search for lower states in our DFT code (261 atoms): 63 s on one H200.", "HSE06 single point with a search for lower states in our DFT code, 5 runs (262 atoms): 1,571 to 6,707 s each on 32 vCPUs (AMD EPYC, Intel Xeon).", "HISS single point with a search for lower states in our DFT code, 3 runs (262 atoms): 1,345 to 1,436 s each on 32 vCPUs (AMD EPYC).", "HISS single point with a search for lower states in our DFT code (261 atoms): 75 s on one H200.", "TASK single point with a search for lower states in our DFT code, 3 runs (262 atoms): 220 to 254 s each on 32 vCPUs (AMD EPYC).", "TASK single point with a search for lower states in our DFT code (261 atoms): 414 s on 16 vCPUs (AMD EPYC).", "HSE06 relaxation in our DFT code (522 atoms): 42 s on one H200.", "HSE06 relaxation in our DFT code, 3 runs (523 atoms): 61 to 170 s each on one H100."]}